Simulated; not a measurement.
{"formula": "NiAlCrO4", "space_group": "P4_1", "property": "magnetic ground state among collinear orders", "method": {"name": "r²SCAN+U (U = 2.4 eV on Ni and 1 eV on Cr)", "program": "dft", "known_error": "On oxides and halides with a U in our tests, it told rightly whether a magnet has a net moment or is an antiferromagnet in 158 of 184, missed measured ordered moments by 0.3 μB on average, and gave an order to 10 of 11 that really have none. Its competing phases and elements may have used any of our builds. Put on one zero, their energies agreed within 0.13 meV per atom in nine of ten, but about one magnetic run in fifty ended in another state."}, "notes": ["The moments are spins alone, and a site's is that within a sphere whose radius is about 0.4 of its atom's shortest bond.", "A label such as O3 counts that element's sites, in the structure's order.", "In our tests on oxides, the gap in r²SCAN with a U missed measured ones by 0.5 eV on average, and was about as often too wide as too narrow.", "With a U, an order of the d orbitals can distort a crystal far more than it really does."], "caution": "Some of these results are doubtful; see the notes after them.", "structure": {"cell": {"a": 5.771, "c": 8.297}, "sites": [["Ni", "4a", 0.2389, 0.2565, 0], ["Al", "4a", 0.2579, 0.5101, 0.3772], ["Cr", "4a", 0.0104, 0.7411, 0.1193], ["O", "4a", 0.0277, 0.2689, 0.3805], ["O", "4a", 0.035, 0.7528, 0.3581], ["O", "4a", 0.2487, 0.4871, 0.6084], ["O", "4a", 0.2729, 0.5197, 0.1481]], "relaxed_in": "r²SCAN+U (U = 2.4 eV on Ni and 1 eV on Cr)", "starting_structure": "a calculated one from the Open Quantum Materials Database"}, "values": {"magnetic_order": "ferrimagnetic", "kind_of_order_is_decided_in_this_method": true, "net_moment_μB_per_formula_unit": 1.0, "magnetisation_T": 0.17, "site_moments_μB": {"Ni": -1.66, "Cr": 2.43, "O3": -0.05, "O1": -0.04}, "list_of_orders": [{"order": "the ground state's order (spins opposed in none of the Cr–Cr pairs at 2.97 Å, all of the Cr–Ni pairs at 3.30 Å and all at 3.43 Å)", "energy_meV_per_magnetic_atom": -33}, {"order": "spins opposed in half of the Cr–Cr pairs at 2.97 Å, all of the Cr–Ni pairs at 3.30 Å and 5/8 at 3.43 Å", "energy_meV_per_magnetic_atom": -27}, {"order": "spins opposed in half of the Cr–Cr pairs at 2.97 Å, all of the Cr–Ni pairs at 3.30 Å and half at 3.43 Å", "energy_meV_per_magnetic_atom": -26}, {"order": "spins opposed in all of the Cr–Cr pairs at 2.97 Å, all of the Cr–Ni pairs at 3.30 Å and 1/4 at 3.43 Å", "energy_meV_per_magnetic_atom": -21}, {"order": "parallel spins", "energy_meV_per_magnetic_atom": 0}]}, "ground_state": {"method": "r²SCAN+U", "program": "dft", "energy_above_hull_meV_per_atom": 35}, "notes_on_the_results": {"notes": ["By their coarse meshes of k-points, the list's energies can be several meV off.", "The crystal's relaxation began in space group P4_122 with 28 atoms in the primitive cell, and didn't keep that symmetry.", "Spins are parallel out to 2.96 Å, and opposed in all of the Cr–Ni pairs at 3.25 Å and in all at 3.38 Å.", "This is the lowest state found from 44 collinear starts. The list's distances and energies, per Ni or Cr atom, are from rougher runs with fewer k-points, on the structure relaxed from parallel spins. With the two compared states relaxed and with the full k-points, this state lies 38 meV per Ni or Cr atom below parallel spins. The list leaves out further states, from −26 up.", "The electrons with a U may settle in several states, and this is the lowest that a search found in this cell. The orbitals with a U have less symmetry than the starting structure, and the atoms were free to follow."]}}